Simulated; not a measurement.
{"formula": "Ba2IrO4", "space_group": "I4/mmm", "property": "a calculation that gave no result", "of": {"calculation": "a core-hole calculation", "settings": {"element": "Ir", "functional": "hse06"}}, "method": {"name": "a core-hole calculation in HSE06, for the crystal as relaxed in r²SCAN", "program": "dft"}, "notes": ["The remaining notes are on the crystal's structure and ground state.", "Without a U, r²SCAN can turn an insulating oxide or halide with moments into a metal.", "The magnetic orders were compared without spin–orbit coupling, which is strong on Ir, and can change which is lowest.", "r²SCAN can give a metal moments that are too large, or that the real one lacks, and can choose the wrong order."], "caution": "The crystal's structure or ground state is in some doubt; see the notes after the results.", "structure": {"cell": {"a": 4.011, "c": 13.372}, "sites": [["Ba", "4e", 0, 0, 0.3546], ["Ir", "2a", 0, 0, 0], ["O", "4c", 0, 0.5, 0], ["O", "4e", 0, 0, 0.1544]], "relaxed_in": "r²SCAN", "starting_structure": "a calculated one from the Materials Project"}, "ground_state": {"method": "r²SCAN", "program": "dft", "energy_above_hull_meV_per_atom": 14, "magnetic_order": "ferromagnetic", "kind_of_order_is_decided_in_this_method": false}, "notes_on_the_results": {"notes": ["It was stopped before it finished.", "The remaining notes are on the crystal's structure and ground state.", "The magnetic order is undecided, since the lowest states are too close to rank with confidence.", "Spin–orbit coupling takes the ground state's largest spin moment from 0.41 to 0.21 μB."]}, "run_times": {"this_calculation": ["HSE06 single point (7 atoms, 256 k-points, spin-polarised): 3.5 min on 16 vCPUs (AMD EPYC).", "HSE06 ΔSCF core-level binding energy from a ground state and a core-hole run, unfinished (56 atoms, 32 k-points, spin-polarised): 6.0 h on 32 vCPUs (AMD EPYC).", "Together these used 193 vCPU-hours."]}}